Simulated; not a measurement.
{"defect": "Hf in place of In", "passivant": "H", "place": "2.4 Å into the amorphous In₃GaZn₂O₈ from interface 1, amorphous In₃GaZn₂O₈ under amorphous Al₂O₃", "stack": "amorphous Al₂O₃ on amorphous In₃GaZn₂O₈", "series": ["H beside an impurity on one In site of amorphous In₃GaZn₂O₈ (at In3) in a stack of amorphous Al₂O₃ on amorphous In₃GaZn₂O₈, by the impurity"], "model": "The clean cell has 270 atoms and is 11.0 × 11.0 Å in the plane. It repeats 15 Å of amorphous In₃GaZn₂O₈ and 12 Å of amorphous Al₂O₃, with no vacuum. The periodic stack has 15 Å of amorphous In₃GaZn₂O₈ and 12 Å of amorphous Al₂O₃, with two abrupt interfaces and no hydrogen. Both glasses were melted and quenched together, with walls to keep their cations from mixing, on the learned potential NEP89, and then annealed on the learned potential PET-MAD, while a restraint kept the layers from polarising along the normal. This one was chosen from 8 that r²SCAN relaxed, by their energies, gaps, built-in fields and odd coordinations. It was quenched as InGaZnO₄, and In then replaced half of the Ga, evenly in depth and on the sites with more neighbours. r²SCAN aged it by keeping whichever of 882 local disturbances lowered it, and relaxed its atoms and its period at a fixed area. The glass rearranged on that replacement, with atoms moving by up to 2.1 Å, so a site may have other neighbours than in the InGaZnO₄ stack. It is one model of many possible local structures.", "method": "Plane-wave PAW DFT in our DFT code, with waves that fade out about a cutoff of 510 eV and end at 561, the one k-point (¼, ¼, ¼) and 0.01 eV of Gaussian smearing. The meta-GGA r²SCAN and the screened hybrid HSE06 each relaxed all the atoms, at a fixed lattice. The learned potential PET-MAD, which knows no charge, relaxed 44 starts of the bare defect and 76 with the passivant, and proposed their forms. Rough neutral single points, and then the relaxed states' orbitals, suggested which charges could be stable with the Fermi level between about -0.1 and 2.5 eV on HSE06's scale below. No charge past ±4 was tried, nor past ±2 in a cell that differs from the clean one only by an O atom or an added H. r²SCAN relaxed the likeliest forms, and any that were built by rule, with the charge +1 or 0 when bare and +2 or 0 with the passivant. In each charge that the bare defect or the passivated one held, it also relaxed any new form among the lowest two that another learned potential found from those forms and 32 or more distortions. For the bare and the passivated defect that search had two rounds, whose starts and forms are counted together, repeats included. The second had more and other distortions, and handed up to twice as many forms to r²SCAN. HSE06 relaxed the lowest of them, and further starts. Each charge's lowest state was then solved again with a free spin and a search for lower electronic states. A charge counts only if it stays at the defect, and its periodic images are removed by this study's own solution of Komsa and Pasquarello's model for layered dielectrics. The single points are only of the charges that HSE06 holds. So small a cell can't show a shallow level. A layer's band edges are calculated apart, in the same functional on a k-mesh, and lined up by the potential at its inner atoms. They are the bulk material's, and lack a thin layer's confinement, though a monolayer's are those of the lone sheet. A crystal's have r²SCAN's shift from spin–orbit coupling, which nothing else has, and a glass's lie in the tails of its bands. No energy has vibrations or temperature.", "known_errors": "Against 10 measured activation energies of H₂'s reaction with dangling bonds and of the H's loss, with zero-point terms, HSE06 was 0.35 eV off on average (16% of their size). That missed our marks, but beat predicting no change between like cases. The others' mean misses were: HISS 0.36 eV (17%), r²SCAN 0.39 eV (18%). At the Si and Ge of a channel, its barriers counted from H₂ in the gas were on average 0.33 eV too low (21%), and its energies to free an H atom 0.48 eV too high (18%). Some of the measured barriers count from H₂ dissolved in the oxide, which could move that first error by 0.1 eV (6%) either way. Those are all in Si, SiGe, SiC or SiO₂, and no other material's, passivant's or step's energy was checked. r²SCAN's anharmonic X–H stretches were on average 2.6% from 12 measured ones, some of them on free surfaces. That failed our check, as it did no better between like cases than predicting no change. Against 10 measured levels of dangling bonds at Si and SiC under SiO₂, HSE06 was 0.58 eV off on average (28% of the gap). That failed our check, as it did no better between like cases than predicting no change. On Si its +1/0 levels were on average 0.31 eV too low (28%), and its 0/−1 levels 0.13 eV too high (12%). On SiC those of a C adatom over a second-layer C, which may not be the measured centre, were 2.01 eV too high (62%). Against 46 measured levels of main-group defects in bulk crystals, placed in the middle of such stacks' channels, HSE06 gave a value for 43, and was 0.13 eV off on average (7% of the gap). That missed our marks, but beat predicting no change between like cases. Against 24 measured levels of transition metals placed likewise, HSE06 was 0.18 eV off on average (13% of the gap). That passed our check. Against 9 measured levels in insulators, which are less surely assigned, HSE06 gave a value for 7, and was 0.54 eV off on average (8% of the insulator's calculated gap), mostly too low. That missed our marks, but beat predicting no change between like cases. Against 36 measured valence offsets at insulators, HSE06 was 0.73 eV off on average (36% of their size), mostly too low. That missed our marks, but beat predicting no change between like cases. HSE06's isotropic hyperfine couplings were a median of 22% from 9 measured ones. That missed our marks, but beat predicting no change between like cases. A 4×4 k-mesh moved r²SCAN's formation energies of seven defects by up to 0.03 eV (about 1%) in a stack on Si that is 12 Å wide, and a Si vacancy's by 0.18 eV (about 5%) in one of 11 Å. The search for forms had one round unless the method says two, and it can miss a lower one, above all in a glass. After one round, a harder search put some charge over 0.1 eV lower in r²SCAN in 18 of 70 random defects, by 0.55 eV on average (19% of those formation energies) and up to 1.3. After two, a third round did so in 8 of 50 others, by 0.47 eV on average (23% of those formation energies) and up to 1.0. A state with fewer than two unpaired electrons had our DFT code's light search for lower electronic states, and its standard one lowered none of 180 such states. In 139 defects, VASP's r²SCAN levels on the same structures differed by 0.02 eV on average (0.8% of the first layer's HSE06 gap). In 73 cases drawn at random, a wider search from another seed found a passivated form over 0.1 eV lower in r²SCAN for 21, by up to 3.44 eV (74% of its binding energy). In 69 cases, VASP's r²SCAN binding energy on the same structures differed by 0.03 eV on average (0.5%).", "notes": ["The lone interstitial: In HSE06's charge +1 it brings the new bonds Ga18–O129, Ga18–O193, In23–O127, Zn43–O104 and O78–H271.", "In HSE06 the valence band of amorphous Al₂O₃ reaches into the gap of amorphous In₃GaZn₂O₈, to 0.16 eV, so a level or a Fermi level under that lies in that band.", "Bare: None of the other charges that were tried gave HSE06 a deep level in that range. This cell can't show a shallow level.", "With the passivant: Other charges were tried only in r²SCAN, which gave none that HSE06 took up. This cell can't show a shallow level."], "conventions": "Edges, levels and orbitals count from each functional's own valence edge of amorphous In₃GaZn₂O₈, where that layer comes nearest to the bare defect, though a lone interstitial inside that layer counts from the edge at its own place. A built-in field makes that edge vary with depth, which moves any energy that changes the charge. A binding energy is what it takes to remove the passivant, and a reaction energy is negative where passivation gives energy off. An energy at an edge or at mid-gap has the Fermi level there in amorphous In₃GaZn₂O₈, and each defect in its lowest held charge. Atoms keep their numbers in the clean stack, added ones follow those, and z runs across the layers. Each near atom is at its periodic image nearest the defect, so a bond may cross the cell's edge. An IAO charge is an atom's charge in our DFT code's intrinsic atomic orbitals.", "band_edges_eV": {"HSE06": {"amorphous In₃GaZn₂O₈": {"valence": 0.0, "conduction": 2.26}, "amorphous Al₂O₃": {"valence": 0.16, "conduction": 5.6}}, "HISS": {"amorphous In₃GaZn₂O₈": {"valence": 0.0, "conduction": 3.19}, "amorphous Al₂O₃": {"valence": 0.07, "conduction": 6.58}}, "TASK": {"amorphous In₃GaZn₂O₈": {"valence": 0.0, "conduction": 2.07}, "amorphous Al₂O₃": {"valence": 0.04, "conduction": 6.16}}, "r²SCAN": {"amorphous In₃GaZn₂O₈": {"valence": 0.0, "conduction": 1.18}, "amorphous Al₂O₃": {"valence": 0.15, "conduction": 4.52}}}, "binding_energy_eV": {"against a free H atom": {"at the valence edge": {"HSE06": 5.28, "HISS": 5.81, "r²SCAN": 4.42}, "at mid-gap": {"HSE06": 4.14, "HISS": 4.22, "r²SCAN": 3.83}, "at the conduction edge": {"HSE06": 3.01, "HISS": 2.62, "r²SCAN": 3.24}}, "against interstitial H, as found at one place 5.3 Å into the amorphous In₃GaZn₂O₈": {"at the valence edge, where HSE06 gives that the charge +1": {"HSE06": -0.55, "r²SCAN": -0.54}, "at mid-gap, where HSE06 gives that the charge +1": {"HSE06": -0.55, "r²SCAN": -0.54}, "at the conduction edge, where HSE06 gives that the charge +1": {"HSE06": -0.55, "r²SCAN": -0.54}}}, "reaction_energy_at_mid-gap_eV": {"exchanging atoms with H₂ molecules": {"HSE06": -1.88, "HISS": -1.95, "r²SCAN": -1.5}}, "effect on the gap of amorphous In₃GaZn₂O₈": {"bare, it has the charge +1 across the gap, as a fixed charge or an ionised donor; with the passivant, it has the charge +2 across the gap, as a fixed charge or an ionised donor": ["HSE06", "HISS", "r²SCAN"]}, "lowest_held_charges_as_the_Fermi_level_rises_through_that_gap": {"bare": {"HSE06": ["+1"], "HISS": ["+1"], "TASK": ["+1"], "r²SCAN": ["+1"]}, "passivated": {"HSE06": ["+2"], "HISS": ["+2"], "r²SCAN": ["+2"]}}, "charge_transition_levels_eV": {"bare": "No deep level was found.", "passivated": "No deep level was found."}, "agreement_of_the_functionals": {"spread_of_the_binding_energy_at_mid-gap": "0.39 eV, or 9% of HSE06's binding energy", "all_give_the_reaction_with_the_elements_one_sign": true, "all_give_one_effect_on_the_gap": true}, "bare_at_mid-gap_in_HSE06": [{"charge": "+1", "net_spin_moment_mu_B": 0, "atoms": [{"atom": "Hf271", "bonds_angstrom": {"O268": 1.918, "O138": 2.017, "O74": 2.025, "O103": 2.079, "O266": 2.138}, "iao_charge": 1.51}], "new_bonds_angstrom": {"O74–Hf271": 2.03, "O103–Hf271": 2.08, "O138–Hf271": 2.02, "O266–Hf271": 2.14, "O268–Hf271": 1.92}, "largest_move_of_a_host_atom_angstrom": {"within 5 Å": 0.17, "beyond": 0.06}, "included_correction_for_periodic_images_eV": 0.08}], "passivated_in_HSE06": [{"charge": "+2", "net_spin_moment_mu_B": 0, "atoms": [{"atom": "Hf271", "bonds_angstrom": {"O268": 1.912, "O138": 2.018, "O74": 2.025, "O103": 2.081, "O266": 2.137}, "iao_charge": 1.52}, {"atom": "H272", "bonds_angstrom": {"O216": 0.967}, "iao_charge": 0.39}, {"atom": "Zn44", "bonds_angstrom": {"O193": 1.869, "O138": 1.887, "O104": 2.064, "O74": 2.277}, "bond_angles_degrees": [82.5, 86.2, 96.6, 107.5, 108.2, 154.0], "iao_charge": 1.52, "iao_charge_in_the_clean_stack": 1.52}, {"atom": "O264", "bonds_angstrom": {"Al178": 1.782, "Ga11": 2.053, "In14": 2.125}, "bond_angles_degrees": [88.4, 108.6, 162.4], "iao_charge": -0.91, "iao_charge_in_the_clean_stack": -1.0}], "new_bonds_angstrom": {"Ga11–O264": 2.05, "Zn44–O104": 2.06, "O74–Hf271": 2.03, "O103–Hf271": 2.08, "O138–Hf271": 2.02, "O216–H272": 0.97, "O266–Hf271": 2.14, "O268–Hf271": 1.91}, "broken_bonds_angstrom": {"Zn44–O264": 2.57}, "largest_move_of_a_host_atom_angstrom": {"within 5 Å": 0.47, "beyond": 0.18}, "included_correction_for_periodic_images_eV": 0.22, "near_atoms_angstrom": {"O266": [1.0, 0.89, -1.43], "Hf271": [-0.56, 1.91, -0.39], "H272": [0.56, -1.91, 0.39], "O103": [-1.74, 0.68, -1.59], "O216": [0.69, -1.98, 1.34], "O246": [-1.97, -1.56, 0.15], "Zn47": [-1.25, -1.37, 1.83], "O268": [-1.43, 1.79, 1.31], "O85": [-0.27, -2.39, -1.89], "O138": [1.1, 2.89, 0.21], "O112": [2.98, -1.22, -0.11], "Al179": [2.71, -1.54, 1.6], "O74": [-1.36, 3.74, -0.72], "O132": [-0.56, 2.33, -3.43], "In14": [2.17, 2.98, 1.97], "Zn43": [1.07, -3.91, -1.73], "Ga11": [1.11, -4.04, 1.62], "O193": [0.46, -4.51, -0.01], "O106": [2.77, -3.3, 1.9], "Zn44": [0.69, 4.66, -0.31], "O104": [1.06, 4.4, -2.33], "O264": [1.52, 5.0, 2.09], "Al178": [1.28, 5.42, 3.81]}}], "hydrogen's_vibrations_in_r²SCAN": {"charge": "+2", "stretches_with_only_that_bond's_atoms_moving_per_cm": [{"bond": "O216–H272", "length_angstrom": 0.972, "with_H": {"harmonic": 3642, "anharmonic_fundamental": 3454}, "with_D": {"harmonic": 2651, "anharmonic_fundamental": 2551}}], "harmonic_modes_of_its_H_with_all_other_atoms_held_per_cm": [797, 895, 3539], "their_zero_point_energy_eV": {"H": 0.324, "D": 0.229}}, "higher_forms_with_the_passivant": {"charge +2": {"r²SCAN": [{"eV_higher": 0.03, "net_spin_moment_mu_B": 0, "new_bonds_angstrom": {"In38–O138": 2.33, "Zn43–O104": 2.14, "O74–Hf271": 2.17, "O103–Hf271": 2.08, "O132–Hf271": 2.25, "O138–Hf271": 2.13, "O216–H272": 0.98, "O266–Hf271": 2.03, "O268–Hf271": 1.97}, "broken_bonds_angstrom": {"In24–O132": 3.13, "In38–O266": 3.01, "Zn41–O132": 2.66}}, {"eV_higher": 0.14, "net_spin_moment_mu_B": 0, "new_bonds_angstrom": {"In6–O132": 2.22, "In38–O138": 2.33, "O74–Hf271": 2.14, "O103–Hf271": 2.06, "O132–Hf271": 2.26, "O138–Hf271": 2.1, "Al170–O222": 2.24, "O266–Hf271": 2.12, "O266–H272": 0.99, "O268–Hf271": 1.94}, "broken_bonds_angstrom": {"In10–O132": 2.86, "In24–O132": 3.37, "In38–O266": 3.4, "Zn41–O132": 2.93, "O97–Al187": 2.46, "Al165–O222": 2.73}}, {"eV_higher": 0.39, "net_spin_moment_mu_B": 0, "new_bonds_angstrom": {"Ga11–O264": 1.89, "Zn44–O104": 2.05, "O74–Hf271": 2.22, "O103–Hf271": 2.1, "O138–Hf271": 2.02, "O216–Hf271": 2.12, "O216–H272": 0.97, "O266–Hf271": 2.17, "O268–Hf271": 1.96}, "broken_bonds_angstrom": {"Ga11–O216": 4.34, "Zn44–O264": 2.81, "Al179–O216": 3.18}}, {"eV_higher": 0.57, "net_spin_moment_mu_B": 0, "new_bonds_angstrom": {"O74–Hf271": 2.07, "O103–Hf271": 2.07, "O132–Hf271": 2.2, "O138–Hf271": 2.0, "O266–Hf271": 2.11, "O268–Hf271": 2.1, "O268–H272": 0.97}, "broken_bonds_angstrom": {"In12–O268": 2.63, "In24–O132": 2.93}}, {"eV_higher": 0.67, "net_spin_moment_mu_B": 0, "new_bonds_angstrom": {"O74–Hf271": 2.05, "O103–Hf271": 2.1, "O104–H272": 0.97, "O138–Hf271": 2.01, "Al170–O222": 2.26, "O266–Hf271": 2.14, "O268–Hf271": 1.92}, "broken_bonds_angstrom": {"O97–Al187": 2.4, "Al165–O222": 2.7}}, {"eV_higher": 0.86, "net_spin_moment_mu_B": 0, "new_bonds_angstrom": {"O74–Hf271": 2.05, "O103–Hf271": 2.01, "O138–Hf271": 2.17, "O138–H272": 0.97, "O266–Hf271": 2.09, "O268–Hf271": 1.9}}, {"eV_higher": 1.3, "net_spin_moment_mu_B": 0, "new_bonds_angstrom": {"Zn44–O104": 2.23, "O74–Hf271": 2.1, "O74–H272": 1.03, "O103–Hf271": 2.06, "O138–Hf271": 1.98, "Al170–O222": 2.24, "O266–Hf271": 2.14, "O268–Hf271": 1.92}, "broken_bonds_angstrom": {"In10–O74": 2.55, "In29–O104": 2.78, "Zn41–O81": 2.56, "Zn44–O74": 3.05, "O97–Al187": 2.37, "Al165–O222": 2.69}}]}}, "run_times": ["r²SCAN relaxation in our DFT code, 56 runs (270 to 271 atoms): 64 to 641 s each on 16 vCPUs (AMD EPYC, Intel Xeon).", "search of the defect's forms with the learned potential PET-MAD, 6 runs (270 to 271 atoms): 315 to 744 s each on 16 vCPUs (AMD EPYC, Intel Xeon).", "r²SCAN single point with a search for lower states in our DFT code, 7 runs (270 to 271 atoms): 128 to 392 s each on 16 vCPUs (AMD EPYC, Intel Xeon).", "r²SCAN rough single points on the proposed forms in our DFT code, 14 runs (270 to 271 atoms): 82 to 235 s each on 16 vCPUs (AMD EPYC, Intel Xeon).", "relaxations with a learned potential, and not DFT, 11 runs (270 to 271 atoms): 9 to 21 s each on one shared H100.", "HSE06 relaxation in our DFT code, 5 runs (270 to 271 atoms): 20 to 70 s each on one H200.", "HSE06 single point with a search for lower states in our DFT code (270 atoms): 598 s on 32 vCPUs (AMD EPYC).", "HSE06 single point with a search for lower states in our DFT code, 3 runs (270 to 271 atoms): 37 to 48 s each on one H200.", "HISS single point with a search for lower states in our DFT code, 2 runs (270 to 271 atoms): 54 to 92 s each on one H200.", "HISS single point with a search for lower states in our DFT code (270 atoms): 909 s on 32 vCPUs (Intel Xeon).", "TASK single point with a search for lower states in our DFT code, 2 runs (270 atoms): 136 to 221 s each on 16 vCPUs (AMD EPYC).", "HSE06 relaxation in our DFT code, 5 runs (271 atoms): 428 to 790 s each on 16 vCPUs (AMD EPYC, Intel Xeon).", "r²SCAN displacements of hydrogen in our DFT code (271 atoms): 514 s on 16 vCPUs (Intel Xeon).", "HSE06 relaxation in our DFT code (271 atoms): 1,209 s on 32 vCPUs (AMD EPYC).", "HSE06 single point with a search for lower states in our DFT code (271 atoms): 42 s on one H100."]}